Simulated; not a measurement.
{"material": "amorphous Hf₉₀Lu₁₀ oxynitride with 50% N", "nominal_atomic_percent": {"Hf": 35.16, "Lu": 3.91, "N": 30.47, "O": 30.47}, "how_its_cells_were_made": "The learned potential PET-MAD-S 1.6 cooled 6 melts of about 98 atoms (starting temperature 4300 to 4500 K) at 95 to 300 K/ps, with its pressure corrected to DFT's, to 45% of their starting temperature, and then to 300 K in a few ps. VASP, in r²SCAN+rVV10 without spin, then relaxed each glass's atoms and volume at 0 K. Springs kept the hot anions from pairing. So fast a quench leaves more disorder than a real glass has, and the composition may really crystallise or unmix.", "cell": "Number 3 of 6. One cell's values scatter about the glass's.", "atoms_in_the_cell": {"Hf": 35, "Lu": 4, "N": 30, "O": 31}, "structure": {"method": "A learned potential's quench, last relaxed in r²SCAN+rVV10 by our DFT code.", "cubic_cell_side_angstrom": 10.931, "positions_angstrom": {"Hf": [[4.45, 2.32, 2.53], [8.78, 5.69, 3.59], [1.93, 1.6, 5.36], [9.2, 0.25, 0.81], [0.59, 8.36, 1.94], [9.33, 2.32, 9.18], [3.2, 3.75, 10.39], [5.31, 5.25, 1.41], [3.84, 10.15, 2.47], [4.45, 2.1, 7.27], [6.11, 7.65, 4.41], [0.88, 6.5, 4.75], [6.59, 7.73, 8.22], [1.48, 8.34, 8.09], [6.12, 4.6, 7.65], [4.16, 10.33, 9.76], [6.16, 2.6, 10.13], [1.4, 0.32, 0.66], [9.75, 10.2, 6.92], [3.24, 4.54, 4.71], [1.18, 0.87, 8.38], [9.75, 8.65, 9.86], [3.23, 7.66, 0.35], [6.25, 4.29, 4.42], [9.43, 6.96, 7.05], [6.88, 10.76, 7.66], [9.64, 3.31, 5.88], [4.0, 7.09, 6.53], [0.72, 3.54, 2.56], [8.03, 3.21, 1.64], [8.14, 5.57, 10.05], [6.97, 0.9, 4.34], [6.52, 8.64, 0.82], [1.31, 4.46, 7.28], [1.26, 9.48, 5.06]], "Lu": [[10.14, 0.87, 3.9], [4.27, 10.14, 5.72], [0.36, 5.5, 10.48], [8.97, 8.89, 3.93]], "N": [[8.65, 0.75, 7.98], [4.93, 9.9, 0.65], [2.67, 8.75, 6.43], [2.9, 0.72, 7.08], [2.65, 3.27, 6.38], [8.48, 8.75, 7.97], [10.69, 9.67, 0.52], [2.53, 0.84, 9.92], [10.85, 7.01, 8.62], [4.93, 6.1, 5.0], [6.96, 4.43, 0.39], [7.79, 5.99, 8.03], [4.55, 4.34, 3.03], [10.65, 8.33, 5.94], [2.3, 9.34, 1.37], [0.29, 9.92, 8.51], [4.74, 3.56, 8.84], [10.81, 2.84, 7.67], [8.17, 4.57, 5.17], [5.73, 8.47, 6.37], [5.39, 3.55, 6.07], [1.57, 5.07, 3.58], [8.05, 1.82, 0.09], [4.69, 2.93, 0.61], [3.07, 8.53, 9.45], [5.83, 0.75, 6.17], [6.69, 2.66, 3.12], [9.68, 4.19, 2.41], [0.3, 0.31, 5.84], [2.29, 5.96, 6.15]], "O": [[8.13, 9.66, 10.9], [0.03, 1.39, 1.94], [2.72, 2.63, 3.74], [6.78, 7.22, 10.3], [10.21, 7.12, 3.22], [4.66, 8.95, 3.89], [7.23, 8.53, 2.7], [4.98, 7.29, 1.47], [5.2, 0.55, 3.35], [9.46, 6.9, 10.91], [8.61, 1.88, 5.02], [0.19, 2.73, 4.56], [2.98, 0.96, 1.79], [10.7, 1.19, 10.19], [10.58, 5.3, 6.09], [8.25, 10.3, 5.35], [5.86, 9.48, 8.96], [1.87, 4.74, 9.12], [5.54, 0.99, 8.91], [5.04, 6.3, 8.05], [3.75, 5.57, 0.08], [1.5, 3.78, 0.71], [1.4, 6.91, 0.77], [7.48, 3.4, 8.68], [9.64, 4.22, 10.12], [8.42, 0.22, 2.71], [2.68, 10.84, 4.33], [8.12, 7.27, 5.03], [10.85, 9.82, 3.38], [6.93, 5.78, 2.91], [1.75, 8.0, 3.72]]}}, "density": {"method": "The volume that VASP's r²SCAN+rVV10 gave after the learned potential's quench.", "known_error": "It was 4% from the measured density (root mean square) in 45 oxide glasses and dense films.", "g_per_cm3": 10.0}, "thermal_conductivity": {"method": "Calculated by the harmonic theory of Allen and Feldman, in r²SCAN+rVV10 without spin, by our plane-wave PAW DFT code. That relaxed the cell's atoms again at its volume, to 0.003 eV/Å, and found its force constants by perturbation theory, at 500 eV and Γ. They were interpolated to 4×4×4 wavevectors, with the long-ranged forces of the Born charges. A mode's diffusivity sums its couplings to the others by the heat flux, and we gave that sum's delta function a Gaussian's standard deviation of 1.1 meV, which is four spacings of the lower half of the modes. The modes have Bose–Einstein statistics, and the structure is frozen at every temperature. Anharmonicity, the long free paths of sound waves, any electrons' heat and a film's interfaces are left out.", "known_error": "It usually reads low, and it failed its check on films. For about 55 bulk oxide glasses at room temperature, it gave a median 0.8 of the measured value, and 0.65 to 1.1 for eight in ten. About a quarter of those were measured as diffusivities, which we multiplied by our own heat capacities. For 19 oxide and nitride films the median was 0.8 too, but that range was 0.5 to 1.6, and it predicted the changes between one laboratory's films no better than assuming none. In–Zn and In–Ga–Zn oxides read 0.45 to 0.75, and no oxide of Hf or Zr could be checked. Other temperatures are nearly unchecked, and the cold values can be much lower still, as Si₃N₄'s was at 100 K.", "at_300_k_w_per_m_k": 0.813, "along_x_y_and_z_at_300_k_w_per_m_k": [0.852, 0.818, 0.768], "by_temperature_w_per_m_k": {"100 K": 0.427, "150 K": 0.566, "200 K": 0.674, "250 K": 0.754, "300 K": 0.813, "400 K": 0.887, "500 K": 0.928, "600 K": 0.953}}, "dielectric_response": {"method": "Perturbation theory in r²SCAN+rVV10 by our DFT code, on a shifted 2×2×2 mesh, with the ions' part from the harmonic modes at Γ. One soft mode can dominate that part in a cell.", "known_error": "These weren't themselves checked against measurements. In 356 oxide cells both constants were a median 2% above those of a method in VASP, whose static constant erred by about 25% against measured oxides. That one was 1.6 to 1.8 times too high for five of nine films with much La or Zr, and only 0.4 to 0.6 of the four highest measured constants, those of Nb₂O₅, SrTa₂O₆, LaLuO₃ and a bismuth borate.", "electronic_dielectric_constant": 5.92, "static_dielectric_constant": 24.9, "mean_born_charges_e": {"Hf": 4.88, "Lu": 3.73, "N": -3.35, "O": -2.75}}, "notes_on_the_results": {"remarks": ["1 of the 6 melts showed Bragg peaks at first, and ended amorphous only when cooled again, faster."]}, "run_times": ["r²SCAN+rVV10 relaxation, perturbation theory with a field and Allen–Feldman sums in our DFT code (100 atoms): 1,056 s on 16 vCPUs (AMD EPYC)."]}